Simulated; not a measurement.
{"formula": "AlVWO6", "space_group": "P-31c", "property": "Bader charges", "method": {"name": "r²SCAN+U (U = 1 eV on V and 3 eV on W), with Bader's analysis of the density", "program": "our DFT code", "known_error": "In our tests on over 100 crystals, our DFT code's and VASP's mean charges of an element differed by 0.01 e in the median, and by about 0.3 e at most, in perchlorates, where our DFT code's match a calculation with all the electrons."}, "notes": ["A Bader charge is not an oxidation state: in a salt it's usually smaller, and in an alloy it also counts how the atoms share the space.", "Our own script averages the atoms' charges, and gives any maximum of the density on a bond between two like atoms of a non-metal or metalloid to those atoms.", "The values leave out spin–orbit coupling.", "The remaining notes are on the crystal's structure and ground state.", "In our tests on oxides, the gap in r²SCAN with a U missed measured ones by 0.5 eV on average, and was about as often too wide as too narrow.", "r²SCAN+U can choose the wrong magnetic order, or give one to a crystal that really has none."], "values": {"mean_charges_e": {"Al": 2.59, "V": 2.05, "W": 3.22, "O": -1.31}, "mean_basin_volumes_Å3": {"Al": 3.1, "V": 8.2, "W": 8.4, "O": 11.9}}, "structure": {"cell": {"a": 4.907, "c": 8.76}, "sites": [["Al", "2c", "1/3", "2/3", 0.25], ["V", "2b", 0, 0, 0], ["W", "2d", "2/3", "1/3", 0.25], ["O", "12i", 0.0028, 0.3464, 0.1327]], "relaxed_in": "r²SCAN+U (U = 1 eV on V and 3 eV on W)", "starting_structure": "a calculated one from the Alexandria database"}, "ground_state": {"method": "r²SCAN+U", "program": "our DFT code", "energy_above_hull_meV_per_atom": 84, "magnetic_order": "antiferromagnetic"}, "run_times": {"this_property": ["Our DFT code, r²SCAN+U single point with Bader charges (18 atoms, 320 k-points, spin-polarised): 22 s on 16 vCPUs (AMD EPYC)."]}}